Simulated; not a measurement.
{"formula": "TiCl3", "space_group": "C2/c", "property": "surface energy and band edges", "of": {"face": "(0 2 1)", "termination": "Cl, with Cl at 0.57 Å and Cl at 0.83 Å beneath it as cut"}, "method": {"name": "r²SCAN+U+rVV10 (U = 1.4 eV on Ti) on a slab", "program": "dft"}, "notes": ["The cut breaks 5.1 Ti–Cl (2.42 to 2.43 Å) bonds per nm², for the two new faces together.", "In the slab, the orbitals that have a U started from the crystal's own filling. The free atoms were slightly shaken. The outer ions' other fillings weren't searched, and one may lie lower.", "The slab is bare and stoichiometric. A learned potential (PET-OMat) chose its cut and starting positions, from which r²SCAN+U+rVV10 relaxed it.", "The remaining notes are on the crystal's structure and ground state.", "In our tests on five chlorides and bromides, the gap in r²SCAN with a U was up to 1.5 eV too narrow.", "r²SCAN+U+rVV10 can choose the wrong magnetic order, or give one to a crystal that really has none.", "A U can give moments to a compound with one d electron that really has none, as it does the metal SrVO₃, and VO₂, whose ions really pair."], "caution": "Some of these results are doubtful; see the notes after them.", "values": {"surface_energy_J_per_m2": null, "ionisation_energy_eV": null, "electron_affinity_eV": null}, "structure": {"cell": {"a": 6.11, "b": 10.896, "c": 11.623, "beta": 90.52}, "sites": [["Ti", "4e", 0, 0.0054, 0.25], ["Ti", "4e", 0, 0.3287, 0.25], ["Cl", "8f", 0.1484, 0.1672, 0.1302], ["Cl", "8f", 0.1815, 0.156, 0.6311], ["Cl", "8f", 0.1811, 0.5099, 0.6313]], "relaxed_in": "r²SCAN+U+rVV10 (U = 1.4 eV on Ti)", "starting_structure": "a measured one from the Crystallography Open Database", "slab": {"atoms": 192, "thickness_A": 14.8, "surface_cell": {"a": 15.84, "b": 19.87, "gamma": 85.6}}}, "ground_state": {"method": "r²SCAN+U+rVV10", "program": "dft", "energy_above_hull_meV_per_atom": 0, "magnetic_order": "antiferromagnetic"}, "notes_on_the_results": {"notes": ["The slab, or the cell that it's set against, may not have kept the crystal's state of spins and orbitals. So its figures are unreliable, and none is given as a value.", "The remaining notes are on the crystal's structure and ground state.", "In its magnetic order, a distortion shifts atoms by up to 0.01 Å, which is averaged out in the structure that is given."], "on_the_method": {"known_error": "None applies, since it gives no value."}}, "run_times": {"this_property": ["The learned potential PET-OMat, first guess at the structure, which DFT may not use (64 atoms): 11 s on 4 vCPUs (AMD EPYC).", "The learned potential PET-OMat, screening and relaxations of candidate slabs, 6 runs: from 7 s (at most 96 atoms) to 7.9 min (at most 200 atoms, 9 faces) on 16 vCPUs, summing to 18 min.", "r²SCAN+U+rVV10 relaxation in a fixed cell, 7 runs (spin-polarised, 5 steps): from 2.9 min (64 atoms, 10 k-points) to 18 min (128 atoms, 4 k-points, cell with vacuum) on 16 vCPUs (Intel Xeon), summing to 57 min.", "r²SCAN+U+rVV10 relaxation in a fixed cell, 3 runs (192 atoms, 2 k-points, spin-polarised, cell with vacuum): from 37 min (14 steps) to 48 min (23 steps) on 32 vCPUs (Intel Xeon), summing to 2.1 h.", "r²SCAN+U+rVV10 single point, 11 runs (spin-polarised): from 38 s (64 atoms, 4 k-points, cell with vacuum) to 12 min (192 atoms, 4 k-points, cell with vacuum) on 16 vCPUs, summing to 32 min.", "r²SCAN+U+rVV10 single point with band energies, 3 runs (spin-polarised): from 59 s (64 atoms, 6 k-points, bands at 1 k-point) to 17 min (128 atoms, 4 k-points, bands at 14 k-points, cell with vacuum) on 16 vCPUs (Intel Xeon), summing to 27 min.", "HSE06 single point with band energies (64 atoms, 4 k-points, bands at 1 k-point, spin-polarised): 3.5 min on 32 vCPUs (AMD EPYC).", "HSE06 single point, with its SCF unconverged, 4 runs (64 atoms, 2 k-points, spin-polarised, cell with vacuum): 9.0 to 17 min each on 32 vCPUs (Intel Xeon), summing to 50 min.", "r²SCAN+U+rVV10 relaxation in a fixed cell, out of memory (192 atoms, 8 k-points, spin-polarised, cell with vacuum): 2.2 min on 32 vCPUs (Intel Xeon).", "Together these used 131 vCPU-hours.", "These runs were for 5 cuts of its faces together."]}}